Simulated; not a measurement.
{"formula": "ZnVSi2O6", "space_group": "C2/c", "property": "magnetic ordering temperature, exchange couplings and magnons", "method": {"name": "r²SCAN+U (U = 1 eV on V) fit to collinear orders' energies, with a classical Monte Carlo", "program": "The DFT code and UppASD 6.0.2", "known_error": "On oxides and fluorides with a U it was mostly too low, and came within a quarter of the measured ordering temperature for 7 of 9 in our first test but only 1 of 11 in a second, where it gave 0.1 to 2 times the measured one, and it was far too high for a ferromagnetic iodide."}, "notes": ["The couplings are from the energies of collinear orders, with the relaxed crystal held. 15 runs were made, in cells of up to 40 atoms. The k-meshes have 24 to 45 points.", "The magnons are from linear spin-wave theory without anisotropy.", "The Curie–Weiss temperature is much rougher than an ordering temperature, and can have the wrong sign where couplings compete.", "A coupling's neighbours are the number of such pairs that an atom of its first site has, on average.", "With the same couplings, quantum spins S would have mean-field and Curie–Weiss temperatures (S + 1)/S times as large as these classical ones.", "With a U the couplings and magnons may still be too strong. Classical spins order too low, which can hide that in the temperature.", "The remaining notes are on the crystal's structure and ground state.", "In our tests on oxides, the gap in r²SCAN with a U missed measured ones by 0.5 eV on average, and was about as often too wide as too narrow.", "r²SCAN+U can choose the wrong magnetic order, or give one to a crystal that really has none."], "caution": "Some of these results are doubtful; see the notes after them.", "values": {"neel_temperature_K": null, "mean_field_temperature_K": 196, "curie_weiss_temperature_K": -196, "model_keeps_the_order": true, "magnon_bandwidth_meV": 34, "fastest_magnon_speed_km_per_s": 14, "slowest_magnon_speed_km_per_s": 2.1, "mean_spins_with_what_they_induce_μB": {"V": 3.0}, "chief_couplings": [{"pair": "V–V", "distance_Å": 3.17, "neighbours": 2, "spins": "opposed", "J_meV": -25.2}, {"pair": "V–V", "distance_Å": 5.31, "neighbours": 2, "spins": "parallel", "J_meV": -0.07}, {"pair": "V–V", "distance_Å": 5.49, "neighbours": 2, "spins": "opposed", "J_meV": -0.18}, {"pair": "V–V", "distance_Å": 6.7, "neighbours": 4, "spins": "parallel", "J_meV": 0.03}, {"pair": "V–V", "distance_Å": 6.92, "neighbours": 2, "spins": "opposed", "J_meV": 0.03}, {"pair": "V–V", "distance_Å": 7.44, "neighbours": 4, "spins": "parallel", "J_meV": 0.0}]}, "structure": {"cell": {"a": 9.743, "b": 9.196, "c": 5.314, "beta": 109.99}, "sites": [["Zn", "4e", 0, 0.241, 0.25], ["V", "4e", 0, 0.9059, 0.25], ["Si", "8f", 0.1948, 0.415, 0.7238], ["O", "8f", 0.1175, 0.2606, 0.6221], ["O", "8f", 0.1271, 0.0864, 0.163], ["O", "8f", 0.1426, 0.4748, 0.9662]], "relaxed_in": "r²SCAN+U (U = 1 eV on V)", "starting_structure": "a calculated one from the Alexandria database"}, "ground_state": {"method": "r²SCAN+U", "program": "dft", "energy_above_hull_meV_per_atom": 39, "magnetic_order": "antiferromagnetic"}, "notes_on_the_results": {"notes": ["They are fitted to E = −Σ J e·e over pairs of unit vectors, so a positive J favours parallel spins. There are 6 couplings, out to 7.4 Å, which take in those of longer bonds. The fit misses the energies by 0.00 meV per spin, where those energies span 51 meV per spin.", "All of one atom's couplings add up to: V +50.7 meV. In such a sum each counts as positive where it favours this order. In the model, parallel spins lie 51 meV per spin above this order, with the structure held.", "In the model this order is stable against every small turn, so no spiral, canting or other order lies lower.", "In a classical Monte Carlo (UppASD) it orders at 25 K, against 196 K in mean field. Its couplings of over a twentieth of the strongest join the spins only into chains. The Monte Carlo's figure then rests on what little holds the order together, and on the shape of the sample that was simulated, so it isn't given as a value. Whether and where the real crystal orders would also depend on quantum fluctuations and on the anisotropy, which is left out."]}, "run_times": {"this_property": ["r²SCAN+U single point, 2 runs (20 atoms, 45 k-points, spin-polarised): 21 to 27 s each on 4 vCPUs (AMD EPYC).", "r²SCAN+U single point, 13 runs (40 atoms, spin-polarised): from 12 s to 19 s (both of those: 24 k-points) on 16 vCPUs (AMD EPYC), summing to 3.1 min.", "UppASD, classical Heisenberg Monte Carlo temperature scan with the model's ground state and spin waves (2 spins and 16 couplings per cell, supercells of some thousands of spins): 22 s on 16 vCPUs (AMD EPYC).", "Together these used 59 vCPU-minutes."]}}